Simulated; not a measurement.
{"material": "amorphous SiO₂/largely crystalline HfO₂ with an oxide layer of 50% Al and 50% Tm", "family": "dipole layers between amorphous silica and largely crystalline hafnia", "design": {"dopant": "Tm", "codopant": "Al", "share": 50}, "added_cations_1e14_per_cm2": {"Al": 3.63, "Tm": 3.63}, "method": "Learned potentials made this structure. NEP89 quenched the two films, and PET-MAD relaxed them, and then, with every mass set to 25 u, melted the middle of the stack at 5000 K, held it at 3200 K for 4.5 ps, cooled it to 1400 K in 9 ps and then to 100 K, and relaxed it. r²SCAN in our DFT code at 500 eV (PAW, Γ point, dipole correction) then relaxed it for up to 12 steps, towards 0.12 eV/Å. Atoms tagged 0 stayed where the potentials put them, and those tagged 2 moved as one body. The undoped stacks' and crystalline oxides' values were calculated beforehand in our DFT code, with the same PAW files. A threshold shift is the vacuum step of a blank, which is the same stack with a layer of HfO₂, less this stack's. The learned potential is poor for open 4f shells, so it melted Lu in place of Tm, and only the DFT relaxation tells the two apart. There Tm is trivalent, with its 4f electrons held in the core, so their levels are left out of the gap.", "check_against_measurements": "This method missed its check: for six elements, differences between mean shifts were 0.32 V off, where 0.25 was allowed and predicting no change gives 0.44. That supports a large change's direction, and not its size. The other quantities are unchecked. Measured with Al alone, in other stacks: +40 mV for each 10¹⁴/cm² (Suarez-Segovia et al., IEEE Electron Device Letters), and +0.12 V for 0.56 nm of its oxide (Zheng et al., IEEE Transactions on Electron Devices, 2022). No measured shift was compared for Tm.", "limits": "There is no silicon channel, gate metal or fixed charge, and the layer was put at the interface by hand. The potentials have no explicit long-range electrostatics. PET-MAD's energies favour large dipoles more than r²SCAN's do, so it probably exaggerates differences between layers. The slab's free faces can set its gap. The melt's height is fixed by an assumed volume for each oxide, which the added thickness mostly repeats.", "note": "This is one small glass. Its step scatters from glass to glass by 0.6 to 1.2 V, depending on the layer, so only the mean of many is a prediction. A state's shares are as our DFT code divides it among the atoms, and another division would give other shares.", "caution": "Some of these results are doubtful; see the notes after them.", "zero_of_the_shifts": "The blank only adds HfO₂ to HfO₂, which should shift nothing, yet its vacuum step lies 0.26 ± 0.05 V from that of the stack with no layer, for an unknown cause. So the zero of these shifts is unsure by about that much, and those from the blank were mostly more negative than the measured ones. This layer's mean shift is negative from the blank and positive from the stack with no layer, so the calculation doesn't show which way it moves a threshold.", "threshold_shift_of_all_cells_V": {"mean": -0.088, "standard_error": 0.086, "cells": 127, "mean_from_the_stack_with_no_layer": 0.173}, "r2SCAN": {"vacuum_step_hafnia_less_silica_eV": -1.244, "slab_gap_eV": 4.319, "highest_filled_state_shares": {"O": 0.94, "Si": 0.0, "Hf": 0.05, "Tm": 0.0, "Al": 0.0}, "lowest_empty_state_shares": {"O": 0.52, "Si": 0.01, "Hf": 0.43, "Tm": 0.04, "Al": 0.01}, "threshold_shift_V": 0.153, "largest_force_left_eV_per_angstrom": 0.119, "dopants": {"Al": {"effective_coordination_number": 3.95, "oxygen_bond_angstrom": 1.76, "share_of_its_oxygens_on_Si": 0.13, "share_of_its_oxygens_on_Hf": 0.8}, "Tm": {"effective_coordination_number": 4.44, "oxygen_bond_angstrom": 2.19, "share_of_its_oxygens_on_Si": 0.12, "share_of_its_oxygens_on_Hf": 0.81}}, "Si_O_Si_bridges": 45, "oxygens_on_one_Si": 6, "O_O_bonds": 0}, "structure_from_the_learned_potentials": {"cell_angstrom": [10.5, 10.5, 29.0], "elements": "O O O Si O O Si Si O O O O O O Si O O Si Si O O O Si O O Si Si Si Si O O O Si Si O O O O O O O O O Si O Si O O O O O O Si Si Si O Si O Si O Si O O Si O Si Si O O O O O O O Hf Hf O O O Hf O O O Hf O Hf Hf O O O O Hf O Hf O O Hf O Hf O Hf O O Hf O Hf O O O O O O Hf O O O O Hf Hf Hf O O O O O Hf O Hf O O O Hf Hf Hf O O Hf O Hf O O O O O O O Tm Tm O O O O O Al Al Tm Tm O O O O Al Al O", "tags": "01010100010011000111100111110000001010000111001100110011100000001111001121211112211112222111111121111222212212222111221122211112121121122122112111111111111111111111", "positions_angstrom": [[1.491, 1.993, 8.864], [10.118, 4.849, 9.816], [9.067, 2.102, 5.358], [5.738, 7.275, 12.75], [9.126, 8.83, 7.516], [1.341, 5.284, 16.903], [10.117, 4.784, 8.24], [3.852, 3.66, 6.527], [1.049, 8.034, 7.583], [4.908, 8.861, 10.064], [8.272, 7.332, 5.516], [5.706, 0.946, 8.085], [7.253, 2.054, 9.925], [0.276, 10.19, 8.96], [5.2, 6.271, 7.142], [8.322, 10.027, 5.321], [3.523, 3.583, 8.087], [0.543, 1.036, 9.783], [2.108, 4.072, 11.872], [6.145, 8.081, 14.098], [9.624, 8.716, 12.682], [2.605, 4.09, 5.615], [10.39, 8.672, 8.518], [1.366, 0.79, 11.152], [0.533, 4.196, 12.195], [8.374, 2.194, 11.111], [6.273, 9.259, 10.813], [9.757, 4.749, 11.37], [1.323, 4.971, 5.989], [8.034, 4.657, 5.712], [4.728, 7.453, 6.136], [4.507, 6.543, 8.589], [7.152, 0.854, 8.836], [3.943, 8.838, 6.432], [2.816, 7.315, 10.252], [4.949, 4.838, 6.437], [8.485, 3.79, 11.577], [9.481, 3.463, 7.536], [6.614, 1.457, 5.639], [8.233, 0.871, 7.617], [0.058, 4.29, 5.25], [7.253, 9.933, 9.679], [2.329, 4.064, 10.282], [3.941, 7.91, 9.238], [1.112, 4.947, 7.618], [1.286, 8.006, 5.97], [9.723, 1.811, 10.279], [3.628, 1.817, 10.295], [4.82, 10.1, 6.005], [6.773, 6.34, 7.403], [8.12, 1.396, 12.448], [10.209, 7.934, 10.021], [9.26, 3.594, 5.919], [5.319, 1.043, 6.495], [2.798, 2.847, 9.31], [2.899, 5.391, 12.425], [2.82, 1.313, 11.645], [9.29, 6.03, 7.6], [9.034, 8.709, 5.891], [0.013, 8.662, 5.242], [8.076, 6.075, 6.519], [2.578, 8.879, 5.582], [1.52, 6.485, 5.492], [8.101, 0.973, 5.994], [8.978, 5.786, 17.496], [2.793, 6.953, 11.828], [10.256, 7.676, 11.66], [1.296, 7.424, 12.246], [3.565, 8.89, 8.011], [4.25, 2.17, 6.099], [4.133, 7.55, 12.507], [6.031, 10.252, 12.017], [6.963, 5.486, 23.052], [7.01, 3.992, 19.654], [4.251, 5.723, 23.152], [6.418, 8.754, 18.567], [1.4, 2.632, 17.382], [3.89, 6.565, 15.735], [9.153, 4.083, 15.071], [4.368, 1.82, 23.191], [8.275, 0.372, 23.194], [3.337, 0.149, 12.563], [1.328, 8.611, 17.702], [1.049, 0.593, 16.547], [2.708, 2.726, 12.543], [7.033, 7.414, 22.365], [1.469, 3.679, 21.582], [5.33, 7.436, 23.584], [0.049, 3.603, 23.171], [6.83, 0.002, 19.538], [0.004, 7.367, 19.818], [7.907, 1.649, 18.893], [5.638, 9.85, 17.054], [10.201, 3.864, 17.013], [8.288, 1.583, 20.855], [6.511, 4.895, 15.786], [9.626, 9.194, 22.987], [2.378, 4.133, 19.778], [4.466, 6.492, 19.598], [3.11, 8.836, 15.095], [9.804, 9.253, 19.537], [8.092, 8.172, 23.758], [8.378, 6.296, 21.22], [9.241, 5.223, 22.745], [5.758, 2.07, 21.758], [6.834, 0.436, 13.724], [2.782, 2.23, 22.109], [4.961, 5.51, 21.337], [1.055, 10.208, 19.786], [2.397, 5.136, 22.588], [3.046, 0.112, 23.351], [8.55, 9.127, 21.276], [6.453, 3.992, 21.603], [2.708, 7.256, 20.225], [3.422, 9.803, 20.946], [8.155, 3.009, 17.246], [10.324, 6.883, 23.231], [4.241, 9.05, 22.821], [6.191, 3.959, 17.607], [2.714, 9.223, 19.027], [4.698, 3.77, 23.666], [5.559, 0.131, 23.311], [8.086, 3.41, 22.65], [6.868, 2.094, 14.878], [9.967, 3.956, 18.971], [9.358, 5.769, 19.514], [4.564, 5.017, 18.331], [9.452, 1.915, 22.528], [5.0, 0.038, 14.741], [0.273, 0.466, 23.138], [9.357, 0.432, 18.385], [2.666, 4.088, 17.841], [6.895, 0.23, 21.685], [5.057, 8.382, 15.734], [2.925, 0.323, 17.816], [2.944, 7.464, 23.047], [1.755, 0.334, 21.618], [4.354, 8.152, 18.375], [1.361, 6.941, 21.84], [5.866, 8.884, 21.418], [0.439, 1.96, 21.115], [0.111, 5.228, 21.195], [0.903, 8.91, 21.954], [10.027, 1.826, 15.949], [8.494, 8.378, 18.238], [9.018, 7.332, 15.197], [4.531, 1.155, 16.63], [7.963, 5.6, 14.323], [8.166, 10.025, 14.747], [6.597, 7.482, 16.819], [9.426, 6.231, 11.977], [6.664, 7.786, 11.506], [4.234, 3.429, 16.445], [3.308, 10.361, 14.24], [8.338, 7.287, 16.848], [1.683, 7.547, 15.998], [4.654, 4.909, 14.826], [5.952, 2.056, 18.027], [2.488, 1.011, 15.284], [0.41, 9.42, 15.371], [6.36, 7.046, 19.642], [9.478, 8.964, 14.429], [8.432, 2.481, 15.492], [6.018, 5.715, 13.183]]}, "structure_after_r2SCAN": {"cell_angstrom": [10.5, 10.5, 29.0], "elements": "O O O Si O O Si Si O O O O O O Si O O Si Si O O O Si O O Si Si Si Si O O O Si Si O O O O O O O O O Si O Si O O O O O O Si Si Si O Si O Si O Si O O Si O Si Si O O O O O O O Hf Hf O O O Hf O O O Hf O Hf Hf O O O O Hf O Hf O O Hf O Hf O Hf O O Hf O Hf O O O O O O Hf O O O O Hf Hf Hf O O O O O Hf O Hf O O O Hf Hf Hf O O Hf O Hf O O O O O O O Tm Tm O O O O O Al Al Tm Tm O O O O Al Al O", "tags": "01010100010011000111100111110000001010000111001100110011100000001111001121211112211112222111111121111222212212222111221122211112121121122122112111111111111111111111", "positions_angstrom": [[1.491, 1.993, 8.864], [10.163, 4.909, 9.811], [9.067, 2.102, 5.358], [5.799, 7.304, 12.652], [9.126, 8.83, 7.516], [1.508, 5.617, 16.649], [10.117, 4.784, 8.24], [3.852, 3.66, 6.527], [1.049, 8.034, 7.583], [4.918, 8.898, 10.054], [8.272, 7.332, 5.516], [5.706, 0.946, 8.085], [7.244, 2.062, 9.916], [0.268, 10.187, 8.972], [5.2, 6.271, 7.142], [8.322, 10.027, 5.321], [3.523, 3.583, 8.087], [0.541, 1.045, 9.772], [2.12, 4.091, 11.853], [6.255, 8.008, 14.038], [9.717, 8.863, 12.529], [2.605, 4.09, 5.615], [10.39, 8.672, 8.518], [1.344, 0.813, 11.153], [0.55, 4.255, 12.183], [8.415, 2.263, 11.039], [6.299, 9.308, 10.772], [9.776, 4.808, 11.358], [1.323, 4.971, 5.989], [8.034, 4.657, 5.712], [4.728, 7.453, 6.136], [4.507, 6.543, 8.589], [7.152, 0.854, 8.836], [3.943, 8.838, 6.432], [2.835, 7.337, 10.248], [4.949, 4.838, 6.437], [8.493, 3.857, 11.485], [9.481, 3.463, 7.536], [6.614, 1.457, 5.639], [8.233, 0.871, 7.617], [0.058, 4.29, 5.25], [7.288, 9.928, 9.627], [2.332, 4.083, 10.263], [3.962, 7.924, 9.236], [1.112, 4.947, 7.618], [1.286, 8.006, 5.97], [9.736, 1.884, 10.178], [3.628, 1.823, 10.269], [4.82, 10.1, 6.005], [6.773, 6.34, 7.403], [8.272, 1.468, 12.393], [10.247, 7.899, 9.981], [9.26, 3.594, 5.919], [5.319, 1.043, 6.495], [2.791, 2.855, 9.303], [2.943, 5.402, 12.399], [2.817, 1.322, 11.615], [9.29, 6.03, 7.6], [9.034, 8.709, 5.891], [0.013, 8.662, 5.242], [8.076, 6.075, 6.519], [2.578, 8.879, 5.582], [1.52, 6.485, 5.492], [8.101, 0.973, 5.994], [9.248, 6.082, 17.278], [2.831, 6.967, 11.817], [10.313, 7.719, 11.613], [1.332, 7.431, 12.242], [3.565, 8.89, 8.011], [4.25, 2.17, 6.099], [4.182, 7.563, 12.482], [6.12, 10.33, 11.96], [7.359, 5.834, 22.769], [7.421, 4.416, 19.384], [4.646, 6.071, 22.869], [6.788, 9.097, 18.351], [1.63, 2.978, 17.066], [4.049, 6.69, 15.661], [9.285, 4.404, 14.776], [4.763, 2.168, 22.908], [8.67, 0.719, 22.911], [3.386, 0.143, 12.476], [1.432, 9.052, 17.557], [1.193, 0.94, 16.368], [2.702, 2.735, 12.505], [7.428, 7.761, 22.082], [1.864, 4.027, 21.3], [5.725, 7.784, 23.302], [0.444, 3.951, 22.888], [7.29, 0.338, 19.258], [0.317, 7.625, 19.523], [8.36, 1.966, 18.599], [5.931, 10.123, 16.888], [10.425, 4.164, 16.704], [8.687, 1.946, 20.564], [6.689, 5.12, 15.578], [10.021, 9.541, 22.704], [2.668, 4.475, 19.462], [4.788, 6.785, 19.301], [3.247, 8.985, 15.055], [10.267, 9.513, 19.168], [8.487, 8.519, 23.475], [8.774, 6.644, 20.938], [9.637, 5.57, 22.462], [6.154, 2.417, 21.475], [6.964, 0.548, 13.644], [3.177, 2.577, 21.826], [5.357, 5.858, 21.054], [1.428, 10.568, 19.549], [2.792, 5.483, 22.306], [3.441, 0.46, 23.068], [8.946, 9.474, 20.993], [6.848, 4.339, 21.32], [3.05, 7.587, 19.936], [3.819, 10.138, 20.626], [8.426, 3.323, 16.954], [10.72, 7.23, 22.948], [4.636, 9.398, 22.538], [6.505, 4.244, 17.417], [3.053, 9.567, 18.761], [5.094, 4.118, 23.383], [5.954, 0.478, 23.028], [8.482, 3.758, 22.367], [7.015, 2.229, 14.775], [10.205, 4.139, 18.678], [9.679, 5.979, 19.266], [4.859, 5.257, 18.119], [9.848, 2.263, 22.245], [5.145, 0.119, 14.602], [0.669, 0.813, 22.856], [9.847, 0.795, 18.018], [2.916, 4.436, 17.525], [7.29, 0.578, 21.402], [5.195, 8.516, 15.718], [3.253, 0.645, 17.608], [3.34, 7.811, 22.764], [2.15, 0.681, 21.335], [4.607, 8.378, 17.975], [1.756, 7.288, 21.557], [6.261, 9.232, 21.135], [0.836, 2.311, 20.838], [0.482, 5.535, 20.898], [1.298, 9.257, 21.671], [10.234, 2.146, 15.6], [8.813, 8.774, 17.924], [9.409, 7.578, 15.045], [4.858, 1.434, 16.411], [8.066, 5.956, 14.138], [8.264, 10.086, 14.641], [6.9, 7.724, 16.624], [9.447, 6.3, 11.971], [6.722, 7.848, 11.426], [4.427, 3.646, 16.247], [3.43, 10.482, 14.171], [8.629, 7.587, 16.639], [1.678, 7.845, 15.848], [4.8, 5.08, 14.65], [6.297, 2.353, 17.836], [2.692, 1.232, 15.124], [0.595, 9.752, 15.144], [6.651, 7.387, 19.393], [9.678, 9.214, 14.256], [8.609, 2.792, 15.197], [6.133, 5.743, 12.957]]}, "notes_on_the_results": {"known_limit": "Where our DFT code holds a lanthanide's 4f shell in the core, it uses pslibrary's PAW files with an added f projector. That projector was set by agreement with VASP, so a repeat in VASP isn't wholly independent. "}, "run_times": ["melt and quench of 2 cells with the learned potential PET-MAD, 64 runs (164 atoms): 3,037 to 5,929 s each on 4 vCPUs (AMD EPYC, Intel Xeon).", "r²SCAN relaxation in our DFT code, 127 runs (164 atoms): 94 to 840 s each on 16 vCPUs (AMD EPYC, Intel Xeon).", "HSE06 single point in our DFT code, 4 runs (164 atoms): 530 to 1,198 s each on 16 vCPUs (AMD EPYC, Intel Xeon)."]}